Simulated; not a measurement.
{"series": "Guests put into the same voids of amorphous TiB₂, in which only the guest changes", "guest": "Nb", "host": "amorphous TiB₂", "what": "One extra Nb atom, put in turn into each cell's roomiest void and the roomiest that lies 4.5 Å or more from that, and the lowest way that was found out of the place in which it comes to rest. That can be the site of a host atom, which it has pushed away. These are single hops, often uphill or with neighbours moving too, and not a path across the film.", "method": "Plane-wave PAW DFT in our DFT code, in neutral cells at the host's own lattice, with a Gaussian smearing of 0.1 eV and no vibrational terms. r²SCAN relaxed the atoms to about 0.025 eV/Å, and ran climbing-image elastic bands to 0.06, at the one k-point (¼, ¼, ¼) and without the program's default test that a top has only one unstable direction. Its energies are single points with a search for lower electronic states, on a shifted 2×2×2 mesh, with a smooth cutoff centred on 510 eV, and are extrapolated to no smearing. PBEsol and RPBE have the same structures, scaled to the host's volume in that functional, with no relaxation or search of their own, so a very low barrier can come out negative. They start from r²SCAN's state, or for a foreign guest from V to Ni afresh, with a moment on it.", "search": "The learned potential PET-MAD-S 1.6 let the guest fall, up to six times, to any lower state that it found within 2 Å or behind a barrier under 0.3 eV. It then pulled it in up to 16 directions until it rested in a well 2 Å or more away, and relaxed up to six of those paths. r²SCAN ran up to four of the lowest. From r²SCAN's start, another learned potential then made bands to up to 32 points around the guest, and r²SCAN ran up to three of the lowest. Where r²SCAN met a lower start, both searches proposed again from there, for up to six rounds in all. r²SCAN's lowest band from the last start that moves the guest 1.8 Å or more is given, with any that ends in a well preferred. In 1 of the voids a like guest's result pointed to a much lower path or site, so its path, or its whole structure with this guest in its place, was tried too, with more rounds from any lower start. ", "definitions": "The solution energy is the cell's with the guest, less the host's and that of an atom of the guest's element. Where the host relaxed to a lower state once the guest was taken out, that state is the reference (host_settled_by_eV). The barrier is the path's top over its start, and the top over the element is the sum of those two. Any settling of the glass along the path counts in its top and end. Where the guest's resting place includes the chief moves of a still lower state, which the same cell reached once a guest was taken out in another run, that one is the reference (host_settled_in_another_run_by_eV). An element's reference is its crystal, relaxed in each functional: body-centred cubic Nb. A rate is (kT/h) exp(−barrier/kT), with that prefactor assumed, for a guest that is already at the start. It ignores the hop back, and so is no rate of diffusion. Neighbours lie within 0.45 Å of the sum of the two covalent radii. Charges and volumes are Bader's, and are null where the program warned of unstable basins at or beside the guest, and for Be, whose charges proved erratic. Moments are Hirshfeld's, and in a host that is otherwise no magnet a small one on the cell alone may be an artefact. atoms_near lists those within 3.6 Å of the guest, by their x, y and z from it in Å. band is at the one k-point, and gives each image's distance of the guest from its start in Å, and its energy in eV. Of the other bands, an unfinished one was usually stopped as too high, so its top is no saddle, and one to no well ends under 0.05 eV below its top. band's_warnings are the program's own codes. estimated_change_at_a_relaxed_volume_eV comes from the pressures and the bulk modulus, and isn't included in any value.", "lab_check": "This missed its check. It rests on three loose measurements of Cu's activation energy, with a mark of 25% on average. The last probably includes the energy of solution, and our mean top over the element is 58% under it. We found no value that we could use for amorphous Ta–N, Ta–Si–N, Ti–Si–N, W–N or a carbide. In 32 scored cases in metallic glasses the same barrier was on average 53% off, and too low in all. So these single hops' barriers and rates shouldn't be taken for those of long-range diffusion. No solution energy was checked.", "known_errors": "Sites differ, so in nitrides and carbides a case's mean solution energy has a standard error of about 0.24 eV (34% of its typical size), and its mean barrier one of 0.23 eV (18%). In other hosts those are 0.16 eV (26%) and 0.18 eV (16%). A missed path leaves a barrier too high, and a missed site leaves a solution energy too high and usually its barrier too low. A settling of the glass that no run exposed counts as binding, and leaves a solution energy too low. The later rounds of the search lowered the first round's top by over 0.1 eV in 161 of 791 voids. In 5% of hops the motion across the top is chiefly the host's, so the barrier of the guest's own step may differ. In 15 cases, a search twice as hard from another seed moved 90 solution energies by a mean of 0.24 eV (31% of their mean size): 22 down and 14 up by over 0.1 eV, and at worst by 2.0. It moved 88 barriers by a mean of 0.29 eV (22% of their mean size): 22 down and 24 up by over 0.1 eV, and at worst by 2.5. It moved those 15 cases' mean barriers by a mean of 0.16 eV (12% of their mean size). Going from the one k-point to the mesh moved 1309 barriers of voids and vacancies by a mean of 0.05 eV (5% of their mean size), and a 3×3×3 mesh then moved 16 voids' barriers by a mean of 0.02 eV (1% of their mean size). VASP's r²SCAN, on the same structures, differed from 23 barriers by a mean of 0.005 eV (0.5% of their mean size). The test of a top's order left 13 voids' barriers unchanged, 12 of them in metallic glasses. Three more, in trial cells of nitrides, gave no comparison, as the repeat found a lower start. No larger cell was tried.", "the_host": {"cells": "3 periodic cells with no surface, chosen from four or five for a low energy and no strong Bragg peak, though so small a cell can be partly ordered or demixed. Learned potentials quenched them from the melt (NEP89, under 1 GPa, at about 100 and 500 K/ps). The learned PET-MAD-S 1.6 annealed each briefly and kept whichever of 450 or more local disturbances, swaps of unlike atoms among them, lowered it, and r²SCAN relaxed it to about zero stress. Such a glass can still settle further, and a deposited film can be more porous, less pure or crystalline.", "atoms_in_a_cell": {"B": 80, "Ti": 40}, "in_r²SCAN_without_spin": {"density_g_cm3": 4.17, "one_cell's_rough_bulk_modulus_GPa": 210, "states_at_the_Fermi_level_per_eV_and_atom": 0.28, "mean_Bader_charges_e": {"B": -0.72, "Ti": 1.43}}}, "over_the_voids": {"solution_energy_eV": {"count": 6, "r²SCAN's_range": [-4.48, 1.1], "r²SCAN's_standard_error": 0.78, "methods'_agreement_beyond_0.05_eV": {"on_each_member's_sign": {"agree": 6, "disagree": 0}, "on_each_pair's_order": {"agree": 14, "disagree": 0, "too_close_to_tell": 1}}}, "barrier_eV": {"count": 6, "r²SCAN's_range": [0.72, 4.66], "r²SCAN's_standard_error": 0.63, "methods'_agreement_beyond_0.05_eV": {"on_each_member's_sign": {"agree": 6, "disagree": 0}, "on_each_pair's_order": {"agree": 15, "disagree": 0}}}, "top_over_the_element_eV": {"count": 6, "r²SCAN's_range": [0.18, 3.75], "r²SCAN's_standard_error": 0.58, "methods'_agreement_beyond_0.05_eV": {"on_each_member's_sign": {"agree": 5, "disagree": 0, "too_close_to_tell": 1}, "on_each_pair's_order": {"agree": 14, "disagree": 1}}}}, "voids": [{"cell": 1, "took_the_site_of_a_host_atom": "B", "doubts": ["Some of these results are doubtful; see the notes after them."], "solution_energy_eV": {"r²SCAN": -4.48, "PBEsol": -4.62, "RPBE": -4.25}, "barrier_eV": {"r²SCAN": 4.66, "PBEsol": 4.91, "RPBE": 4.42}, "top_over_the_element_eV": {"r²SCAN": 0.18, "PBEsol": 0.29, "RPBE": 0.17}, "end_over_start_eV": {"r²SCAN": 4.11, "PBEsol": 4.45, "RPBE": 3.9}, "barrier_in_VASP_on_the_same_structures_eV": {"r²SCAN": 4.65}, "log10_of_the_hop's_rate_per_s": {"100 °C": {"r²SCAN": -50.0, "PBEsol": -53.4, "RPBE": -46.8, "spread": 6.6}, "400 °C": {"r²SCAN": -21.7, "PBEsol": -23.6, "RPBE": -19.9, "spread": 3.7}}, "host_settled_by_eV": {"r²SCAN": 1.15}, "in_r²SCAN": {"start's_distance_from_the_void_Å": 0.9, "at_the_start": {"neighbours": {"B": {"count": 10, "shortest_Å": 2.37, "mean_Å": 2.43}, "Ti": {"count": 8, "shortest_Å": 2.91, "mean_Å": 3.08}}, "charge_e": 1.33, "volume_Å³": 12.6, "moment_μB": 0.0}, "host_atoms_displaced_over_1_Å_at_the_start": {"B": 7, "Ti": 1}, "rise_in_the_cell's_pressure_on_insertion_GPa": 1.4, "estimated_change_at_a_relaxed_volume_eV": {"solution_energy": -0.06, "barrier": -0.28}, "at_the_top": {"neighbours": {"B": {"count": 6, "shortest_Å": 2.16, "mean_Å": 2.51}, "Ti": {"count": 8, "shortest_Å": 2.75, "mean_Å": 3.08}}, "charge_e": 0.91, "volume_Å³": 17.2, "moment_μB": 0.0}, "moving_most_across_the_top": "the guest", "at_the_end": {"neighbours": {"B": {"count": 8, "shortest_Å": 2.29, "mean_Å": 2.46}, "Ti": {"count": 8, "shortest_Å": 2.73, "mean_Å": 3.11}}, "charge_e": 0.97, "volume_Å³": 16.7, "moment_μB": 0.0}, "jump_Å": 2.91, "neighbours_left_behind": 11, "other_atoms_that_moved_over_1_Å": ["B 3.2", "B 1.7", "B 1.6", "B 1.5"], "band": [[0.0, 0.0], [0.1, 0.49], [0.0, 1.56], [0.1, 1.18], [0.0, 2.64], [0.1, 2.12], [0.1, 2.57], [1.3, 4.5], [2.4, 4.8], [3.1, 4.17], [2.9, 4.21]], "band's_warnings": ["neb_end_point"], "other_bands'_tops_eV": ["6.47", "8.08", "7.40 (unfinished)", "9.56 (unfinished)"], "moved_with_spin": false, "rise_in_the_cell's_pressure_from_start_to_top_GPa": 2.64}, "notes_on_the_results": {"doubts": ["The host settled by 1.1 eV around this guest, so its cell is no longer quite the one that other guests met."]}}, {"cell": 1, "took_the_site_of_a_host_atom": "B", "doubts": ["Some of these results are doubtful; see the notes after them."], "solution_energy_eV": {"PBEsol": -2.39, "RPBE": -1.89}, "end_over_start_eV": {"PBEsol": 1.87, "RPBE": 1.54}, "log10_of_the_hop's_rate_per_s": {"100 °C": {"r²SCAN": -24.6, "PBEsol": -25.8, "RPBE": -22.1, "spread": 3.7}, "400 °C": {"r²SCAN": -7.6, "PBEsol": -8.3, "RPBE": -6.3, "spread": 2.0}}, "host_settled_by_eV": {"r²SCAN": 1.55}, "in_r²SCAN": {"start's_distance_from_the_void_Å": 1.5, "at_the_start": {"neighbours": {"B": {"count": 10, "shortest_Å": 2.3, "mean_Å": 2.53}, "Ti": {"count": 7, "shortest_Å": 2.71, "mean_Å": 3.13}}, "charge_e": 1.14, "volume_Å³": 14.0, "moment_μB": 0.0}, "host_atoms_displaced_over_1_Å_at_the_start": {"B": 9, "Ti": 1}, "rise_in_the_cell's_pressure_on_insertion_GPa": 0.5, "estimated_change_at_a_relaxed_volume_eV": {"solution_energy": -0.03, "barrier": -0.14}, "at_the_top": {"neighbours": {"B": {"count": 7, "shortest_Å": 2.2, "mean_Å": 2.42}, "Ti": {"count": 7, "shortest_Å": 2.76, "mean_Å": 3.1}}, "charge_e": 0.96, "volume_Å³": 15.5, "moment_μB": 0.0}, "moving_most_across_the_top": "B, 2.3 Å from the guest", "at_the_end": {"neighbours": {"B": {"count": 7, "shortest_Å": 2.23, "mean_Å": 2.35}, "Ti": {"count": 9, "shortest_Å": 2.72, "mean_Å": 3.24}}, "charge_e": 0.98, "volume_Å³": 15.0, "moment_μB": 0.0}, "jump_Å": 2.08, "neighbours_left_behind": 8, "other_atoms_that_moved_over_1_Å": ["B 1.3", "B 1.2"], "band": [[0.0, 0.0], [0.1, 0.04], [0.4, 0.47], [0.9, 1.19], [1.3, 1.63], [1.8, 1.45], [1.9, 1.55], [1.8, 2.34], [1.8, 2.78], [2.0, 2.17], [2.1, 1.79]], "other_bands'_tops_eV": ["7.58 (unfinished)"], "moved_with_spin": false, "rise_in_the_cell's_pressure_from_start_to_top_GPa": 1.48}, "notes_on_the_results": {"doubts": ["The host settled by 1.6 eV around this guest, so its cell is no longer quite the one that other guests met."]}}, {"cell": 2, "solution_energy_eV": {"r²SCAN": -0.3, "PBEsol": -0.64, "RPBE": -0.29}, "barrier_eV": {"r²SCAN": 0.72, "PBEsol": 0.66, "RPBE": 0.66}, "top_over_the_element_eV": {"r²SCAN": 0.43, "PBEsol": 0.02, "RPBE": 0.36}, "end_over_start_eV": {"r²SCAN": 0.51, "PBEsol": 0.4, "RPBE": 0.49}, "log10_of_the_hop's_rate_per_s": {"100 °C": {"r²SCAN": 3.1, "PBEsol": 4.0, "RPBE": 4.0, "spread": 0.9}, "400 °C": {"r²SCAN": 7.7, "PBEsol": 8.2, "RPBE": 8.2, "spread": 0.5}}, "in_r²SCAN": {"start's_distance_from_the_void_Å": 1.2, "at_the_start": {"neighbours": {"B": {"count": 11, "shortest_Å": 2.27, "mean_Å": 2.45}, "Ti": {"count": 6, "shortest_Å": 2.54, "mean_Å": 3.0}}, "charge_e": 1.02, "volume_Å³": 14.3, "moment_μB": 0.0, "cell's_moment_μB": 0.5, "atoms_near": "B 0.15 -1.54 -1.66; B 0.58 -2.21 -0.17; B -2.11 0.30 -0.97; B 1.32 1.24 -1.57; B -1.50 1.83 -0.44; B 0.13 2.26 -0.87; B 0.54 -0.07 -2.41; B -1.15 -0.58 -2.12; B 1.88 -1.42 0.80; Ti 1.66 1.76 0.79; B 1.69 -0.35 2.05; B -0.48 2.60 0.72; Ti -1.82 -2.05 -0.42; Ti -2.48 0.45 1.41; Ti 2.48 -1.03 -1.41; B -0.18 2.06 2.30; B 0.99 0.90 2.87; Ti -1.05 1.62 -2.75; Ti 0.22 -2.48 2.31"}, "host_atoms_displaced_over_1_Å_at_the_start": {}, "rise_in_the_cell's_pressure_on_insertion_GPa": 2.15, "estimated_change_at_a_relaxed_volume_eV": {"solution_energy": -0.07, "barrier": 0.03}, "at_the_top": {"neighbours": {"B": {"count": 10, "shortest_Å": 2.36, "mean_Å": 2.58}, "Ti": {"count": 5, "shortest_Å": 2.54, "mean_Å": 2.89}}, "charge_e": 0.95, "volume_Å³": 14.7, "moment_μB": 0.3, "cell's_moment_μB": 0.5, "moment's_size_in_each_method_μB": {"r²SCAN": 0.3, "PBEsol": 0.0, "RPBE": 0.0}}, "moving_most_across_the_top": "the guest", "at_the_end": {"neighbours": {"B": {"count": 7, "shortest_Å": 2.21, "mean_Å": 2.36}, "Ti": {"count": 6, "shortest_Å": 2.39, "mean_Å": 2.94}}, "charge_e": 0.95, "volume_Å³": 14.0, "moment_μB": 0.0}, "jump_Å": 2.36, "neighbours_left_behind": 11, "other_atoms_that_moved_over_1_Å": ["B 1.5"], "band": [[0.0, 0.0], [0.4, 0.32], [0.8, 0.42], [1.3], [1.8, 0.21], [1.8, 0.45], [1.9, 0.49], [2.0, 0.13], [2.0, 0.34], [2.1, 0.56], [2.4, 0.49]], "band's_warnings": ["neb_end_point"], "other_bands'_tops_eV": ["0.85", "5.37 (unfinished)", "6.32 (unfinished)", "7.51 (unfinished)"], "moved_with_spin": false, "rise_in_the_cell's_pressure_from_start_to_top_GPa": -0.57}}, {"cell": 2, "solution_energy_eV": {"r²SCAN": -0.6, "PBEsol": -0.99, "RPBE": -0.54}, "barrier_eV": {"r²SCAN": 2.36, "PBEsol": 2.43, "RPBE": 2.23}, "top_over_the_element_eV": {"r²SCAN": 1.76, "PBEsol": 1.43, "RPBE": 1.69}, "end_over_start_eV": {"r²SCAN": 2.14, "PBEsol": 2.25, "RPBE": 2.07}, "log10_of_the_hop's_rate_per_s": {"100 °C": {"r²SCAN": -19.0, "PBEsol": -19.9, "RPBE": -17.2, "spread": 2.7}, "400 °C": {"r²SCAN": -4.5, "PBEsol": -5.0, "RPBE": -3.6, "spread": 1.4}}, "host_settled_in_another_run_by_eV": {"r²SCAN": 0.52}, "in_r²SCAN": {"start's_distance_from_the_void_Å": 1.9, "at_the_start": {"neighbours": {"B": {"count": 10, "shortest_Å": 2.39, "mean_Å": 2.54}, "Ti": {"count": 6, "shortest_Å": 2.56, "mean_Å": 3.07}}, "charge_e": 0.88, "volume_Å³": 15.7, "moment_μB": 0.0}, "host_atoms_displaced_over_1_Å_at_the_start": {"B": 5, "Ti": 1}, "rise_in_the_cell's_pressure_on_insertion_GPa": 1.54, "estimated_change_at_a_relaxed_volume_eV": {"solution_energy": 0.01, "barrier": -0.03}, "at_the_top": {"neighbours": {"B": {"count": 6, "shortest_Å": 2.21, "mean_Å": 2.44}, "Ti": {"count": 6, "shortest_Å": 2.55, "mean_Å": 3.09}}, "charge_e": 0.84, "volume_Å³": 16.2, "moment_μB": 0.0}, "moving_most_across_the_top": "the guest", "at_the_end": {"neighbours": {"B": {"count": 7, "shortest_Å": 2.24, "mean_Å": 2.46}, "Ti": {"count": 6, "shortest_Å": 2.47, "mean_Å": 3.07}}, "charge_e": 0.91, "volume_Å³": 15.4, "moment_μB": 0.0}, "jump_Å": 2.05, "neighbours_left_behind": 11, "other_atoms_that_moved_over_1_Å": [], "band": [[0.0, 0.0], [0.1, 0.13], [0.6, 0.86], [1.2, 1.98], [1.7, 2.37], [1.9, 2.19], [2.0, 2.05]], "other_bands'_tops_eV": ["2.58", "2.93 (unfinished)", "3.16 (unfinished)"], "moved_with_spin": false, "rise_in_the_cell's_pressure_from_start_to_top_GPa": 0.94}}, {"cell": 3, "solution_energy_eV": {"r²SCAN": 1.1, "PBEsol": 1.05, "RPBE": 1.07}, "barrier_eV": {"r²SCAN": 1.75, "PBEsol": 1.77, "RPBE": 1.71}, "top_over_the_element_eV": {"r²SCAN": 2.85, "PBEsol": 2.83, "RPBE": 2.78}, "end_over_start_eV": {"PBEsol": 1.71, "RPBE": 1.64}, "log10_of_the_hop's_rate_per_s": {"100 °C": {"r²SCAN": -10.7, "PBEsol": -11.1, "RPBE": -10.2, "spread": 0.9}, "400 °C": {"r²SCAN": 0.1, "PBEsol": -0.1, "RPBE": 0.3, "spread": 0.4}}, "in_r²SCAN": {"start's_distance_from_the_void_Å": 1.8, "at_the_start": {"neighbours": {"B": {"count": 8, "shortest_Å": 2.28, "mean_Å": 2.48}, "Ti": {"count": 8, "shortest_Å": 2.55, "mean_Å": 3.03}}, "charge_e": 0.87, "volume_Å³": 14.8, "moment_μB": 0.0, "atoms_near": "B -0.33 -0.26 -2.24; B 1.84 -1.41 0.23; B 0.51 1.22 -2.03; B -1.51 1.89 0.24; B -0.04 2.38 -0.56; B -2.45 0.44 -0.12; Ti -1.73 -1.49 -1.14; B -0.35 -1.56 2.07; Ti 1.53 -0.04 2.30; Ti 2.22 1.79 -0.29; B 1.17 -2.39 -1.09; Ti 2.10 -0.55 -2.00; Ti -1.78 1.64 -1.84; Ti -2.30 -0.50 2.13; B -1.77 -2.46 1.28; Ti 0.25 -3.29 0.75; Ti -0.60 2.87 1.87; B -2.93 1.69 1.12"}, "host_atoms_displaced_over_1_Å_at_the_start": {"B": 3, "Ti": 1}, "rise_in_the_cell's_pressure_on_insertion_GPa": 3.82, "estimated_change_at_a_relaxed_volume_eV": {"solution_energy": -0.24, "barrier": -0.05}, "at_the_top": {"neighbours": {"B": {"count": 10, "shortest_Å": 2.27, "mean_Å": 2.58}, "Ti": {"count": 8, "shortest_Å": 2.43, "mean_Å": 3.0}}, "charge_e": 1.05, "volume_Å³": 13.2, "moment_μB": 0.0}, "moving_most_across_the_top": "B, 4.0 Å from the guest", "at_the_end": {"neighbours": {"B": {"count": 9, "shortest_Å": 2.35, "mean_Å": 2.5}, "Ti": {"count": 10, "shortest_Å": 2.45, "mean_Å": 3.17}}, "charge_e": 1.1, "volume_Å³": 12.8, "moment_μB": 0.0}, "jump_Å": 2.43, "neighbours_left_behind": 7, "other_atoms_that_moved_over_1_Å": ["Ti 1.9", "B 1.4", "Ti 1.3"], "band": [[0.0, 0.0], [0.1, 0.23], [0.2, 0.37], [0.3, 0.49], [0.5, 0.89], [0.8, 1.21], [1.3, 1.57], [1.6, 1.36], [1.7, 1.53], [2.0, 1.79], [2.4, 1.65]], "other_bands'_tops_eV": ["1.90 (to no well)", "2.95 (unfinished)", "3.30 (unfinished)", "3.53 (unfinished)"], "moved_with_spin": false, "rise_in_the_cell's_pressure_from_start_to_top_GPa": 0.4}}, {"cell": 3, "took_the_site_of_a_host_atom": "B", "solution_energy_eV": {"r²SCAN": -0.69, "PBEsol": -0.98, "RPBE": -0.71}, "barrier_eV": {"r²SCAN": 4.44, "PBEsol": 4.68, "RPBE": 4.28}, "top_over_the_element_eV": {"r²SCAN": 3.75, "PBEsol": 3.69, "RPBE": 3.57}, "end_over_start_eV": {"r²SCAN": 2.7, "PBEsol": 2.9, "RPBE": 2.59}, "log10_of_the_hop's_rate_per_s": {"100 °C": {"r²SCAN": -47.1, "PBEsol": -50.3, "RPBE": -44.9, "spread": 5.4}, "400 °C": {"r²SCAN": -20.1, "PBEsol": -21.9, "RPBE": -18.9, "spread": 3.0}}, "in_r²SCAN": {"start's_distance_from_the_void_Å": 0.8, "at_the_start": {"neighbours": {"B": {"count": 12, "shortest_Å": 2.24, "mean_Å": 2.56}, "Ti": {"count": 8, "shortest_Å": 2.73, "mean_Å": 3.12}}, "charge_e": 1.25, "volume_Å³": 12.9, "moment_μB": 0.0}, "host_atoms_displaced_over_1_Å_at_the_start": {"B": 2}, "rise_in_the_cell's_pressure_on_insertion_GPa": 2.59, "estimated_change_at_a_relaxed_volume_eV": {"solution_energy": -0.11, "barrier": -0.26}, "at_the_top": {"neighbours": {"B": {"count": 7, "shortest_Å": 2.24, "mean_Å": 2.58}, "Ti": {"count": 7, "shortest_Å": 2.46, "mean_Å": 3.01}}, "charge_e": 0.75, "volume_Å³": 16.1, "moment_μB": 0.0}, "moving_most_across_the_top": "the guest", "at_the_end": {"neighbours": {"B": {"count": 8, "shortest_Å": 2.26, "mean_Å": 2.47}, "Ti": {"count": 8, "shortest_Å": 2.45, "mean_Å": 3.04}}, "charge_e": null, "moment_μB": 0.0}, "jump_Å": 2.84, "neighbours_left_behind": 13, "other_atoms_that_moved_over_1_Å": ["B 3.8", "B 1.2"], "band": [[0.0, 0.0], [0.0, 0.39], [0.0, 0.28], [0.1, 1.46], [0.1, 1.3], [0.1, 0.51], [0.1, 0.02], [0.8, 1.7], [2.0, 4.56], [2.8, 3.07], [2.8, 2.66]], "other_bands'_tops_eV": ["5.47 (unfinished)", "5.73 (unfinished)", "8.69 (unfinished)"], "moved_with_spin": false, "rise_in_the_cell's_pressure_from_start_to_top_GPa": 2.12}}], "run_times": ["a search for paths on the learned potential PET-MAD-S 1.6 (121 atoms): 7,331 s on 16 vCPUs (AMD EPYC).", "r²SCAN relaxations and elastic bands in our DFT code, for a guest in a void, 17 runs (121 atoms): 10 to 110 s each on one H100.", "searches for saddles and their ends with a learned potential, and not DFT, 8 runs (121 atoms): 53 to 176 s each on one shared H100.", "a search for paths on the learned potential PET-MAD-S 1.6, 2 runs (121 atoms): 1,700 to 4,321 s each on 4 vCPUs (AMD EPYC, AMD EPYC 9755).", "searches for lower electronic states, and single points in r²SCAN, PBEsol and RPBE, in our DFT code, 9 runs (120 to 121 atoms): 25 to 95 s each on one H100.", "r²SCAN relaxation of an element's crystal in our DFT code (1 atoms): 9 s on 8 vCPUs (AMD EPYC).", "PBEsol relaxation of an element's crystal in our DFT code (1 atoms): 7 s on 8 vCPUs (AMD EPYC).", "RPBE relaxation of an element's crystal in our DFT code (1 atoms): 6 s on 8 vCPUs (AMD EPYC).", "searches for lower electronic states, and single points in r²SCAN, PBEsol and RPBE, in our DFT code, 2 runs (120 atoms): 23 to 28 s each on one H200."]}